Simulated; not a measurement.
{"formula": "Ca2PBr", "space_group": "R-3m", "property": "band gap under pressure", "method": {"name": "r²SCAN+rVV10, from cells of slightly less and more volume with the shape and atoms relaxed, at 0 K", "program": "dft", "known_error": "In our tests of r²SCAN on nine mostly stiff crystals without moments, the gap's dE/d ln V was on average 1.0 eV from the measured one and its dE/dP 7 meV per GPa, though a soft crystal's error per GPa can be many times that."}, "notes": ["The remaining notes are on the crystal's structure and ground state.", "The gap in r²SCAN+rVV10 is typically 20 to 30% too narrow, by our tests."], "structure": {"cell": {"a": 4.207, "c": 20.867}, "sites": [["Ca", "6c", 0, 0, 0.2649], ["P", "3a", 0, 0, 0], ["Br", "3b", 0, 0, 0.5]], "relaxed_in": "r²SCAN+rVV10", "starting_structure": "a calculated one, made by putting other elements into a structure from the Materials Project or the Crystallography Open Database and relaxing it with the learned potential PET-OMat"}, "values": {"gap_slope_with_pressure_meV_per_GPa": -78.9, "gap_slope_with_log_volume_eV": 3.12, "least_direct_gap_slope_with_log_volume_eV": 2.73, "hydrostatic_bulk_modulus_GPa": 39.5}, "ground_state": {"method": "r²SCAN+rVV10", "program": "dft", "energy_above_hull_meV_per_atom": 0, "band_gap_eV": 1.82, "magnetic_order": "none"}, "notes_on_the_results": {"notes": ["With 2% less and more volume (steps of 0.02 in ln V), and the shape and atoms relaxed, the pressure changes by +0.83 and −0.75 GPa, which is a bulk modulus of 39.5 GPa. Each 1% of volume changes a by 0.28% and c by 0.44%.", "The r²SCAN+rVV10 gap changes by −63 meV when squeezed and by +62 meV when stretched, so dE/d ln V is 3.12 eV and dE/dP is −78.9 meV per GPa.", "The least direct gap changes by −55 meV when squeezed and by +54 meV when stretched, so its dE/d ln V is 2.73 eV and its dE/dP is −69.2 meV per GPa."]}, "run_times": {"this_property": ["r²SCAN+rVV10 relaxation in a fixed cell, 5 runs (4 atoms, 392 k-points): from 8 s (2 steps) to 13 s (3 steps) on 4 vCPUs (Intel Xeon), summing to 52 s.", "r²SCAN+rVV10 single point with band energies, 3 runs (4 atoms, 108 k-points, bands at 39 k-points): 6 s each on 4 vCPUs (Intel Xeon), summing to 18 s.", "Together these used 4.7 vCPU-minutes."]}}